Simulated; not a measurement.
{"formula": "BaMnRhO6", "space_group": "P312", "property": "lattice thermal conductivity", "of": {"temperature_K": 600}, "method": {"name": "the phonons' Boltzmann equation with three-phonon, four-phonon and isotope scattering but none by electrons or spins, and wave-like tunnelling between branches, on forces from r²SCAN", "program": "The DFT code, phono3py 4.13 and FourPhonon 1.3, with our own scripts for the force constants", "known_error": "In our test of r²SCAN near 300 K on 44 crystals that are bonded in three dimensions, it lay typically 13% above single crystals' measured values and 50% above polycrystals', and one in ten was off by a factor of 2. None of those was a metal or a magnet, or held hydrogen."}, "notes": ["The crystal is taken as perfectly ordered, and any mixing of its elements on one kind of site, as in a solid solution, would usually lower the conductivity, and greatly if their masses differ widely.", "The conductivity is a mean over directions, for the perfect lattice as it is at 0 K, whether or not that survives to this temperature.", "The force constants were fitted to the forces in 158 randomly displaced supercells, without the long-range forces of Born charges, for which the crystal's gap in r²SCAN is too narrow.", "The forces are those of the ferrimagnetic state that was calculated, at 0 K. Heat that the spins carry is left out, and so is their scattering of phonons. That scattering would lower the lattice's part, above all where the spins are disordered. In our test at 300 K, MnF₂, MnO and MnTe, and NiO and Fe₂O₃ with a U, came out at 0.7 to 1.4 times their measured conductivities, but Cr₂O₃ at 3.4 times.", "The strongest bonds set the cubic forces' share, which says little of a loosely held atom.", "The carriers' medians are weighted by the heat that each mode carries, and that of the free path needn't be the product of the other two. These medians follow whichever modes still carry the heat, so more scattering can raise them.", "The carriers' speed along a direction is only its part that way, and the figures that name no direction are of the mean.", "Branches are counted from the lowest at each wavevector.", "The phonons' mesh has 1,089 wavevectors, and a listed mode's share of the heat is that of all its equivalent wavevectors together. The modes nearest Γ also stand for the longer waves that the mesh misses, so their shares, and those of the lowest frequencies, depend on the mesh.", "Tunnelling between branches is in the conductivity, and is left out of the shares of the heat and of the medians.", "As calculated, the crystal has no gap, or one of under 0.1 eV. Heat that electrons carry, which is most of a good metal's, is left out, and so is their scattering of phonons.", "The heat capacity and the diffusivity too are the vibrations' alone.", "Wavevectors q are in the reciprocal axes of the conventional cell.", "The remaining notes are on the crystal's structure and ground state.", "r²SCAN can choose the wrong magnetic order, or give one to a crystal that really has none."], "caution": "Some of these results are doubtful; see the notes after them.", "structure": {"cell": {"a": 5.087, "c": 5.715}, "sites": [["Ba", "1a", 0, 0, 0], ["Mn", "1d", "1/3", "2/3", 0.5], ["Rh", "1f", "2/3", "1/3", 0.5], ["O", "6l", 0.0072, 0.3888, 0.6843]], "relaxed_in": "r²SCAN", "starting_structure": "a calculated one from the Alexandria database"}, "values": {"conductivity_W_per_m_K": 2.7, "conductivity_by_axis_W_per_m_K": {"a": 3.3, "b": 3.3, "c": 1.5}, "isotopically_pure_conductivity_W_per_m_K": 2.7, "conductivity_in_100_nm_grains_W_per_m_K": 2.4, "conductivity_by_axis_within_one_100_nm_grain_W_per_m_K": {"a": 3.0, "b": 3.0, "c": 1.3}, "frequency_below_which_heat_is_carried_in_100_nm_grains_cm-1": {"50%": 76, "90%": 295}, "percent_of_heat_by_the_lowest_three_branches_in_100_nm_grains": 56, "lattice_thermal_diffusivity_mm2_per_s": 1.0, "isochoric_heat_capacity_MJ_per_m3_K": 2.7, "heat_carriers": {"median_free_path_nm": 6.1, "median_speed_km_per_s": 2.5, "median_lifetime_ps": 2.8, "percent_of_heat_capacity_that_carries_half_the_heat": 3.5}, "heat_carriers_along_the_best_direction": {"median_speed_km_per_s": 2.0, "median_lifetime_ps": 2.4, "percent_of_heat_capacity_that_carries_half_the_heat": 2.5}, "heat_carriers_along_the_worst_direction": {"median_speed_km_per_s": 1.9, "median_lifetime_ps": 5.2, "percent_of_heat_capacity_that_carries_half_the_heat": 0.45}, "frequency_below_which_heat_is_carried_cm-1": {"50%": 68, "90%": 293}, "percent_of_heat_by_frequency_cm-1": {"0 to 50": 32, "50 to 100": 31, "100 to 150": 10, "150 to 200": 10, "200 to 250": 3, "250 to 300": 5, "300 to 350": 4, "over 350": 5}, "percent_of_heat_by_branch": {"1": 19, "2": 21, "3": 20, "4": 3, "5": 3, "6": 11, "7 to 27": 23}, "modes_that_carry_the_most_heat": [{"branch": 3, "at": "q = (1/11, 0, 0)", "equivalent_wavevectors": 6, "frequency_cm-1": 42, "speed_km_per_s": 5.5, "lifetime_ps": 12, "percent_of_heat": 5.1}, {"branch": 3, "at": "q = (1/11, 0, 1/9)", "equivalent_wavevectors": 12, "frequency_cm-1": 50, "speed_km_per_s": 5.1, "lifetime_ps": 5.6, "percent_of_heat": 3.4}, {"branch": 2, "at": "q = (1/11, 0, 1/9)", "equivalent_wavevectors": 12, "frequency_cm-1": 27, "speed_km_per_s": 2.9, "lifetime_ps": 16, "percent_of_heat": 3.2}, {"branch": 3, "at": "q = (0, 0, 1/9)", "equivalent_wavevectors": 2, "frequency_cm-1": 31, "speed_km_per_s": 4.6, "lifetime_ps": 21, "percent_of_heat": 2.2}, {"branch": 1, "at": "q = (1/11, 0, 1/9)", "equivalent_wavevectors": 12, "frequency_cm-1": 26, "speed_km_per_s": 3.2, "lifetime_ps": 7.5, "percent_of_heat": 1.8}, {"branch": 3, "at": "q = (1/11, 0, 2/9)", "equivalent_wavevectors": 12, "frequency_cm-1": 67, "speed_km_per_s": 3.7, "lifetime_ps": 4.2, "percent_of_heat": 1.1}, {"branch": 2, "at": "q = (1/11, 0, 0)", "equivalent_wavevectors": 6, "frequency_cm-1": 23, "speed_km_per_s": 3.3, "lifetime_ps": 6.8, "percent_of_heat": 1.0}, {"branch": 2, "at": "q = (1/11, 1/11, 0)", "equivalent_wavevectors": 6, "frequency_cm-1": 36, "speed_km_per_s": 3.0, "lifetime_ps": 11, "percent_of_heat": 1.0}], "heat_capacity_weighted_anharmonic_linewidth_percent_of_frequency": 3.2, "cubic_forces_at_classical_thermal_displacements_percent_of_harmonic": 22, "four_phonon_percent_of_heat_carrying_phonons_scattering": 14, "tunnelling_percent_of_conductivity": 13}, "ground_state": {"method": "r²SCAN", "program": "dft", "energy_above_hull_meV_per_atom": 92, "magnetic_order": "ferrimagnetic"}, "notes_on_the_results": {"notes": ["The conductivity would be 15% higher without four-phonon scattering, and 1% lower in the relaxation-time approximation.", "Our own correction for the longest sound waves, which phono3py's mesh samples poorly, gives 6% of the conductivity.", "The grains' walls are taken to scatter every phonon. The conductivity in grains includes 0.36 W/(m K) of tunnelling, which was calculated again with the walls' scattering added to the modes' widths. The values by axis within one grain include tunnelling.", "Tunnelling isn't calculated again for the mean values without four-phonon scattering and with one isotope of each element, but is held at 0.36 W/(m K).", "By the fitted force constants, the lowest optical mode at Γ is 93 cm⁻¹, moving the atoms mostly perpendicular to c, with 65% of its kinetic energy on Ba, 14% on Rh and 14% on O; and the lowest mode of the waves that double the cell, at L, is 35 cm⁻¹, moving the atoms mostly perpendicular to c, with 48% of its kinetic energy on Ba, 26% on O and 17% on Rh. Under 40 cm⁻¹ the fit can be off by tens of cm⁻¹, and can hide a weak instability. A mode can be low because its atoms are heavy, so these shares needn't show which atom is held most loosely.", "A separate calculation of its harmonic spectrum, by frozen waves, found no imaginary mode at its own wavevectors.", "The remaining notes are on the crystal's structure and ground state.", "Without a U, the gap in r²SCAN of a compound with moments on an open d shell can be several times too narrow.", "The ground state leaves out spin–orbit coupling, which is strong on Rh, and can change or remove the moments, and with them the order and any gap."]}, "run_times": {"this_property": ["Drawing of randomly displaced supercells: 2 s on 4 vCPUs (AMD EPYC).", "r²SCAN single point, 162 runs (spin-polarised): from 14 s (27 atoms, 60 k-points) to 2.2 min (45 atoms, 84 k-points) on 16 vCPUs, summing to 2.5 h.", "phono3py and FourPhonon, phonon Boltzmann transport with three-phonon scattering and randomly sampled four-phonon processes, after a fit of force constants to given forces (9 atoms, 1,089 three-phonon q-points): 4.8 min on 16 vCPUs (AMD EPYC).", "Together these used 41 vCPU-hours."]}}